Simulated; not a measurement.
{"formula": "SiO2", "space_group": "P2/c", "property": "electric field gradients and quadrupole couplings", "method": {"name": "r²SCAN", "program": "dft", "known_error": "In our tests on 74 crystals, 83 quadrupole couplings of various elements lay typically 10% from the measured ones, and within 25% four times in five, though small ones can be far off."}, "notes": ["The gradients are for atoms at rest. Vzz is the tensor's principal value of largest size. A coupling is the size of eQVzz/h, for the isotope's tabulated quadrupole moment Q (Stone, IAEA, INDC(NDS)-0833, 2021). A site's number counts its element's sites in the structure's order.", "The remaining notes are on the crystal's structure and ground state.", "The gap in r²SCAN is typically 20 to 30% too narrow, by our tests."], "caution": "The crystal's structure or ground state is in some doubt; see the notes after the results.", "structure": {"cell": {"a": 7.399, "b": 8.769, "c": 17.289, "beta": 114.19}, "sites": [["Si", "2e", 0, 0.4953, 0.25], ["Si", "4g", 0.0656, 0.1747, 0.0089], ["Si", "4g", 0.2715, 0.3449, 0.92], ["Si", "4g", 0.2898, 0.3501, 0.1793], ["Si", "4g", 0.31, 0.3973, 0.5561], ["O", "2a", 0, 0, 0], ["O", "2f", 0.5, 0.2911, 0.25], ["O", "4g", 0.1281, 0.3908, 0.8251], ["O", "4g", 0.1286, 0.2807, 0.5291], ["O", "4g", 0.1397, 0.385, 0.2234], ["O", "4g", 0.1926, 0.1981, 0.9528], ["O", "4g", 0.1968, 0.2205, 0.107], ["O", "4g", 0.2762, 0.4886, 0.9788], ["O", "4g", 0.3259, 0.4934, 0.6381], ["O", "4g", 0.4875, 0.3049, 0.9235]], "relaxed_in": "r²SCAN", "starting_structure": "a calculated one from the Materials Project"}, "values": {"sites": {"Si1": {"Vzz_1e21_V_per_m2": 0.197, "asymmetry": 0.72}, "Si2": {"Vzz_1e21_V_per_m2": 0.83, "asymmetry": 0.53}, "Si3": {"Vzz_1e21_V_per_m2": 1.65, "asymmetry": 0.55}, "Si4": {"Vzz_1e21_V_per_m2": 1.02, "asymmetry": 0.44}, "Si5": {"Vzz_1e21_V_per_m2": 0.99, "asymmetry": 0.64}, "O1": {"Vzz_1e21_V_per_m2": 10.4, "asymmetry": 0.04, "Vzz_axis": "towards a neighbouring Si", "isotope": "17O", "quadrupole_coupling_size_MHz": 6.44, "highest_NQR_line_MHz": 1.93}, "O2": {"Vzz_1e21_V_per_m2": 9.72, "asymmetry": 0.17, "Vzz_axis": "at 19° to its shortest bond (to Si)", "isotope": "17O", "quadrupole_coupling_size_MHz": 6.02, "highest_NQR_line_MHz": 1.79}, "O3": {"Vzz_1e21_V_per_m2": 9.52, "asymmetry": 0.02, "Vzz_axis": "towards a neighbouring Si", "isotope": "17O", "quadrupole_coupling_size_MHz": 5.89, "highest_NQR_line_MHz": 1.77}, "O4": {"Vzz_1e21_V_per_m2": 10.0, "asymmetry": 0.04, "Vzz_axis": "towards a neighbouring Si", "isotope": "17O", "quadrupole_coupling_size_MHz": 6.2, "highest_NQR_line_MHz": 1.86}, "O5": {"Vzz_1e21_V_per_m2": 9.83, "asymmetry": 0.04, "Vzz_axis": "at 12° to its shortest bond (to Si)", "isotope": "17O", "quadrupole_coupling_size_MHz": 6.08, "highest_NQR_line_MHz": 1.82}, "O6": {"Vzz_1e21_V_per_m2": 8.61, "asymmetry": 0.27, "Vzz_axis": "at 24° to its shortest bond (to Si)", "isotope": "17O", "quadrupole_coupling_size_MHz": 5.33, "highest_NQR_line_MHz": 1.58}, "O7": {"Vzz_1e21_V_per_m2": 9.94, "asymmetry": 0.14, "Vzz_axis": "at 15° to its shortest bond (to Si)", "isotope": "17O", "quadrupole_coupling_size_MHz": 6.15, "highest_NQR_line_MHz": 1.84}, "O8": {"Vzz_1e21_V_per_m2": 9.41, "asymmetry": 0.02, "Vzz_axis": "towards a neighbouring Si", "isotope": "17O", "quadrupole_coupling_size_MHz": 5.82, "highest_NQR_line_MHz": 1.75}, "O9": {"Vzz_1e21_V_per_m2": 9.28, "asymmetry": 0.11, "Vzz_axis": "at 16° to its shortest bond (to Si)", "isotope": "17O", "quadrupole_coupling_size_MHz": 5.75, "highest_NQR_line_MHz": 1.72}, "O10": {"Vzz_1e21_V_per_m2": 8.64, "asymmetry": 0.33, "Vzz_axis": "at 21° to its shortest bond (to Si)", "isotope": "17O", "quadrupole_coupling_size_MHz": 5.35, "highest_NQR_line_MHz": 1.57}}}, "ground_state": {"method": "r²SCAN", "program": "dft", "energy_above_hull_meV_per_atom": 28, "magnetic_order": "none"}, "notes_on_the_results": {"notes": ["By Löwdin's projections, O1's p orbital along the axis of Vzz holds 1.59 electrons, and the two across it 1.83 each on average; O4's p orbital along the axis of Vzz holds 1.60 electrons, and the two across it 1.83 each on average; O7's p orbital along the axis of Vzz holds 1.59 electrons, and the two across it 1.82 each on average. These counts move charge from anions to cations, so they compare only between sites with like neighbours, and to about 0.03 electron. In our tests such counts followed large changes of a gradient, but not always those of about 10%.", "The remaining notes are on the crystal's structure and ground state.", "The crystal lies 28 meV per atom above another structure of this formula, a measured one (COD 9005017) in space group P3_221."]}, "run_times": {"this_property": ["r²SCAN single point with electric field gradients (54 atoms, 48 k-points): 20 s on 16 vCPUs (AMD EPYC).", "r²SCAN single point (54 atoms, 48 k-points): 40 s on 16 vCPUs (AMD EPYC).", "Together these used 16 vCPU-minutes."]}}